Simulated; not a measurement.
{"formula": "Sr2NpO4", "space_group": "Pbam", "property": "electric field gradients and quadrupole couplings", "method": {"name": "r²SCAN+U (U = 1 eV on Np)", "program": "dft", "known_error": "In our tests on 74 crystals, none a known magnet or with a U, 83 quadrupole couplings lay typically 10% from the measured ones, but small ones can be far off, and in four salts with nearly degenerate d orbitals Fe's Mössbauer splittings were mostly 1.6 to 3 times too large."}, "notes": ["The gradients are for atoms at rest. Vzz is the tensor's principal value of largest size. A coupling is the size of eQVzz/h, for the isotope's tabulated quadrupole moment Q (Stone, IAEA, INDC(NDS)-0833, 2021). A site's number counts its element's sites in the structure's order.", "Spin–orbit coupling is left out, which can move the gradients at and beside Np. In our tests it moved some heavy elements' by next to nothing, and Bi's in Bi₂Se₃ by over half.", "The gradients are those of the magnetic state, whose order, uneven filling of the orbitals or slight distortion can give a site a gradient or an asymmetry that the structure's symmetry forbids. Where it makes a site's atoms differ, the largest is given. An NQR line leaves out the hyperfine field of that order, which would split it.", "The remaining notes are on the crystal's structure and ground state.", "The ground state's moments on neptunium are the spins alone, without the orbital moments that spin–orbit coupling brings. The real moments on neptunium, and their order, may be quite different, or they may vanish.", "r²SCAN+U can choose the wrong magnetic order, or give one to a crystal that really has none."], "caution": "The crystal's structure or ground state is in some doubt; see the notes after the results.", "values": {"sites": {"Sr": {"Vzz_1e21_V_per_m2": -5.14, "asymmetry": 0.54, "isotope": "87Sr", "quadrupole_coupling_size_MHz": 37.9, "highest_NQR_line_MHz": 6.17}, "Np": {"Vzz_1e21_V_per_m2": null}, "O1": {"Vzz_1e21_V_per_m2": -1.05, "asymmetry": 0.01, "Vzz_axis": "towards a neighbouring Sr", "isotope": "17O", "quadrupole_coupling_size_MHz": 0.647, "highest_NQR_line_MHz": 0.194}, "O2": {"Vzz_1e21_V_per_m2": -0.35, "asymmetry": 0.45, "Vzz_axis": "towards a neighbouring Np", "isotope": "17O", "quadrupole_coupling_size_MHz": 0.214, "highest_NQR_line_MHz": 0.062}}}, "structure": {"cell": {"a": 6.123, "b": 10.397, "c": 3.595}, "sites": [["Sr", "4g", 0.0624, 0.3206, 0], ["Np", "2b", 0, 0, 0.5], ["O", "4g", 0.2266, 0.0438, 0], ["O", "4h", 0.1428, 0.8064, 0.5]], "relaxed_in": "r²SCAN+U (U = 1 eV on Np)", "starting_structure": "a calculated one from the Open Quantum Materials Database"}, "ground_state": {"method": "r²SCAN+U", "program": "dft", "energy_above_hull_meV_per_atom": 0, "magnetic_order": "ferromagnetic", "kind_of_order_is_decided_in_this_method": false}, "notes_on_the_results": {"notes": ["In 10²¹ V/m², Vzz comes out as +44.0 (asymmetry 0.01) at Np. That isn't given as a value, since the f shell may be partly filled, and this calculation can't be relied on for which of its orbitals are filled.", "By Löwdin's projections, O1's p orbital along the axis of Vzz holds 1.65 electrons, and the two across it 1.63 each on average; O2's p orbital along the axis of Vzz holds 1.62 electrons, and the two across it 1.65 each on average. These counts move charge from anions to cations, so they compare only between sites with like neighbours, and to about 0.03 electron. In our tests an imbalance of under 0.2 electron followed the gradient poorly.", "The remaining notes are on the crystal's structure and ground state.", "The magnetic order is undecided, since the lowest states are too close to rank with confidence.", "The electrons with a U may settle in several states, and this is the lowest that a search found in this cell."]}, "run_times": {"this_property": ["r²SCAN+U single point with electric field gradients (14 atoms, 180 k-points, spin-polarised): 46 s on 16 vCPUs (Intel Xeon).", "r²SCAN+U single point (14 atoms, 180 k-points, spin-polarised): 61 s on 16 vCPUs (Intel Xeon).", "Together these used 29 vCPU-minutes."]}}